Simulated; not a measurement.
{"formula": "Ni2PtZn2", "space_group": "C2/m", "property": "relaxed structure and formation energy", "method": {"name": "r²SCAN", "program": "dft", "known_error": "On alloys and other crystals with few anions or none in our tests, it missed measured formation enthalpies by 0.05 eV per atom and volumes by 1.5% on average. Its competing phases and elements may have used any of our builds. Put on one zero, their energies agreed within 0.13 meV per atom in nine of ten, but about one magnetic run in fifty ended in another state."}, "notes": ["A learned potential took the relaxation's first steps, and DFT finished it. No distortion of lower symmetry was looked for, except any that an order of spins or orbitals brings, so the crystal may be unstable against one.", "The values with spin–orbit coupling rest on a further run, with no atom moved. All the others leave it out.", "The hull is built from a list of measured and predicted phases of these elements, in the same method. Most of those were relaxed by a learned potential and then loosely by DFT, which in a few left the potential's cell as it was.", "In our tests the cohesive energies of 22 transition metals missed by 0.4 eV per atom on average, and a compound carries its elements' errors in proportion.", "The states at the Fermi level are averaged over about 0.1 eV.", "The formation energy is relative to ferromagnetic fcc Ni, fcc Pt and hcp Zn.", "Our list of phases has no other structure of this formula, so none was compared."], "values": {"formation_energy_eV_per_atom": -0.265, "energy_above_hull_meV_per_atom": 98, "cohesive_energy_eV_per_atom": 3.85, "band_gap_eV": 0.0, "states_at_fermi_level_per_eV_per_atom": 0.66, "unenhanced_sommerfeld_coefficient_mJ_per_K2_per_mol_of_atoms": 1.56, "density_g_per_cm3": 11.78, "volume_Å3_per_atom": 12.49, "magnetic_order": "none", "formation_energy_with_spin_orbit_eV_per_atom": -0.258, "band_gap_with_spin_orbit_eV": 0.0, "states_at_fermi_level_with_spin_orbit_per_eV_per_atom": 0.68, "dimensions_of_bonding": 3, "is_polar": false, "nearest_neighbours_Å": {"Ni–Ni": 2.51, "Zn–Zn": 2.53, "Ni–Pt": 2.59}, "neighbours": {"Ni": "3 Ni (1 at 2.51 and 2 at 2.62 Å), 6 Zn at 2.55 to 2.65 Å and 3 Pt (1 at 2.59 and 2 at 2.64 Å) [cuboctahedron]", "Pt": "6 Ni (2 at 2.59 and 4 at 2.64 Å) and 6 Zn (4 at 2.59 and 2 at 2.63 Å) [cuboctahedron]", "Zn": "3 Zn (1 at 2.53 and 2 at 2.72 Å), 6 Ni at 2.55 to 2.65 Å and 3 Pt (2 at 2.59 and 1 at 2.63 Å) [cuboctahedron]"}, "shortest_distances_of_other_pairs_Å": {"Pt–Pt": 3.73}, "lowest_mixture_of_other_formulas": [{"formula": "NiPtZn2", "space_group": "I4/mmm", "share_of_atoms": 0.8, "formation_energy_eV_per_atom": -0.454, "structure_is_from": "OQMD"}, {"formula": "Ni", "share_of_atoms": 0.2}], "energy_above_that_mixture_meV_per_atom": 98}, "structure": {"cell": {"a": 8.105, "b": 3.73, "c": 5.765, "beta": 134.21}, "sites": [["Ni", "4i", 0.1946, 0, 0.5955], ["Pt", "2a", 0, 0, 0], ["Zn", "4i", 0.4115, 0, 0.2129]], "relaxed_in": "r²SCAN", "before_relaxation": {"source": "a calculated one from the Alexandria database", "space_group": "C2/m", "cell": {"a": 8.233, "b": 3.779, "c": 5.85, "beta": 134.42}, "sites": [["Ni", "4i", 0.1953, 0, 0.5955], ["Pt", "2a", 0, 0, 0], ["Zn", "4i", 0.4113, 0, 0.2123]]}}, "notes_on_the_results": {"notes": ["No lower state came from starting with parallel or opposed spins."]}, "run_times": {"relaxation_and_ground_state": ["The learned potential PET-OMat, first guess at the structure, which DFT may not use (5 atoms): 6 s on 4 vCPUs (Intel Xeon).", "r²SCAN single point, 8 runs (5 atoms): from 5 s (500 k-points, light settings) to 24 s (500 k-points, spin-polarised, light settings) on 4 vCPUs, summing to 93 s.", "r²SCAN single point, 4 runs (10 atoms, spin-polarised, light settings): from 5 s (250 k-points) to 19 s (288 k-points) on 16 vCPUs, summing to 43 s.", "r²SCAN relaxation, 2 runs (5 atoms): 6 s (640 k-points, 6 steps) and 12 s (1,296 k-points, 5 steps) on 16 vCPUs (Intel Xeon).", "r²SCAN single point with band energies (5 atoms, 768 k-points, bands at 814 k-points): 5 s on 16 vCPUs (AMD EPYC).", "r²SCAN single point with density of states (5 atoms, 300 k-points, 2,400-point k-mesh for the density of states): 22 s on 4 vCPUs (Intel Xeon).", "r²SCAN+SOC single point with density of states (5 atoms, 300 k-points, 2,400-point k-mesh for the density of states): 22 s on 16 vCPUs (Intel Xeon).", "Together these used 32 vCPU-minutes."]}}